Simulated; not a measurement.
{"formula": "Rb4Ge(P2S6)2", "space_group": "C2/c", "property": "relaxed structure and ground state", "method": {"name": "r²SCAN+D4", "program": "dft", "in_general": "The crystal is relaxed with density functional theory in a plane-wave PAW code, using r²SCAN+D4, with spin. That is r²SCAN, a meta-GGA functional, with the D4 correction for dispersion forces. DFT starts from a learned potential's guess (PET-MAD or PET-OMat) where that lies near the starting structure, and from the starting structure too where the guess goes far. A few collinear magnetic orders are tried wherever a moment survives, and the relaxation keeps the starting symmetry unless such an order lowers it. All this is at 0 K, for perfectly ordered crystals, without zero-point energy, spin–orbit coupling or a Hubbard U. D4 adds an attraction between pairs of atoms, whose strength goes by their elements, their numbers of neighbours and their estimated charges, and a term for triples. For many elements the pairs' strength can change abruptly with the number of neighbours, which put steps of up to 40 meV per atom in the energies of their measured crystals as we scaled the cells. Such steps turned up with Be, Na, Mg, K, Ca, Cr, Mn, Fe, Co, Ni, Rb, Sr, Tc, Ru, Pd, In, Sn, Cs, Ba, Eu, Re, Os, Tl and Pb, though seldom with some of them. Smaller ones, of up to about 7 meV per atom, also turned up with some of the other elements, most often Mo and W."}, "notes": ["The dispersion term of r²SCAN+D4 can change abruptly with an atom's number of neighbours. As we scaled measured crystals' cells, this put steps of up to 11 meV per atom in the energies of some with Rb. We didn't check this crystal or its elements' references for such a step. One could make its cell and energy wrong."], "values": {"volume_Å3_per_atom": 27.38, "density_g_per_cm3": 2.67, "formation_energy_eV_per_atom": -0.799, "band_gap_eV": 2.5, "least_direct_gap_eV": 2.53, "magnetic_order": "none"}, "structure": {"cell": {"a": 12.283, "b": 8.056, "c": 23.639, "beta": 100.44}, "sites": [["Rb", "8f", 0.0925, 0.0737, 0.1867], ["Rb", "8f", 0.1877, 0.4792, 0.5477], ["Ge", "4e", 0, 0.526, 0.25], ["P", "8f", 0.0919, 0.2978, 0.8723], ["P", "8f", 0.1474, 0.4353, 0.384], ["S", "8f", 0.0435, 0.302, 0.4197], ["S", "8f", 0.0674, 0.3418, 0.6813], ["S", "8f", 0.0704, 0.2156, 0.9475], ["S", "8f", 0.141, 0.3687, 0.2937], ["S", "8f", 0.185, 0.1694, 0.8272], ["S", "8f", 0.1959, 0.0652, 0.5782]], "relaxed_in": "r²SCAN+D4", "starting_structure": "a measured one from the Crystallography Open Database", "before_relaxation": {"space_group": "C2/c", "cell": {"a": 12.322, "b": 8.046, "c": 23.574, "beta": 100.62}, "sites": [["Rb", "8f", 0.0935, 0.0725, 0.1861], ["Rb", "8f", 0.1882, 0.4802, 0.5482], ["Ge", "4e", 0, 0.5259, 0.25], ["P", "8f", 0.0905, 0.2996, 0.8719], ["P", "8f", 0.146, 0.4361, 0.3837], ["S", "8f", 0.0431, 0.303, 0.4194], ["S", "8f", 0.0674, 0.343, 0.6817], ["S", "8f", 0.0683, 0.2154, 0.9465], ["S", "8f", 0.1393, 0.3682, 0.2941], ["S", "8f", 0.1826, 0.1726, 0.8266], ["S", "8f", 0.1983, 0.0642, 0.5784]]}}, "measured": ["Measured at an unlisted temperature: a = 12.322 Å, b = 8.046 Å, c = 23.574 Å and β = 100.62° (Morris et al., Journal of the American Chemical Society, 2012; COD 4119039). The relaxed volume is 0.1% larger. In the measured cell, the relaxed fractional coordinates put every atom within 0.04 Å of its measured place."], "notes_on_the_results": {"notes": ["Relaxed Rb₄Ge(P₂S₆)₂: space group C2/c, 42 atoms in the primitive cell, 27.38 Å³ per atom, 2.67 g/cm³", "Neighbours: Rb1 has 9 S at 3.26 to 3.89 Å [1 more S at 4.15 Å]. Rb2 has 10 S at 3.41 to 3.96 Å. Ge has 4 S (2 at 2.22 and 2 at 2.24 Å) [GeS₄ tetrahedron, angles 104 to 123°]. P1 and P2 have 3 S at 1.96 to 2.19 Å and 1 P at 2.26 Å. S1 and S5 have 1 P at 1.97 to 1.99 Å and 4 Rb at 3.31 to 3.96 Å. S2 has 1 P at 2.16 Å, 1 Ge at 2.22 Å (P–S–Ge 95°) and 2 Rb at 3.36 and 3.88 Å. S3 and S6 have 1 P at 1.96 to 1.97 Å and 3 Rb at 3.26 to 3.83 Å. S4 has 1 P at 2.19 Å, 1 Ge at 2.24 Å (P–S–Ge 101°) and 3 Rb (1 at 3.44, 1 at 3.62 and 1 at 3.82 Å). The shortest Rb–P distance is 3.83 Å.", "Formation energy: −0.799 eV per atom, from bcc Rb (space group Im-3m), Ge (space group Fd-3m), black P (space group Cmce; measured enthalpies usually start from red P or else from white P, which lies higher) and orthorhombic S₈ (space group Fddd).", "Magnetism: no moments survive from a start with parallel spins.", "Band gap (r²SCAN+D4): 2.50 eV, indirect, from a point near k = (0.44, 0, −0.5) to a point near k = (0, 0.2, 0). At their nearest, the two edges' k-points lie 0.29 Å⁻¹ apart. The least direct gap is 2.53 eV, at Γ. Here k is in the reciprocal axes of the conventional cell."]}, "run_times": {"this_calculation": ["The learned potential PET-MAD, first guess at the structure, which DFT may not use (42 atoms): 11 s on 4 vCPUs (Intel Xeon).", "r²SCAN+D4 single point, 2 runs (42 atoms): 11 s (9 k-points, spin-polarised) and 14 s (36 k-points) on 16 vCPUs (AMD EPYC).", "r²SCAN+D4 relaxation (42 atoms, 9 k-points, 7 steps): 13 s on 16 vCPUs (AMD EPYC).", "r²SCAN+D4 single point with band energies, 3 runs (42 atoms, 9 k-points): from 12 s (bands at 15 k-points) to 89 s (bands at 26 k-points) on 16 vCPUs, summing to 2.1 min.", "Together these used 44 vCPU-minutes."]}}